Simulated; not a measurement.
{"formula": "SrAl2Cl8", "space_group": "I4_1/acd", "property": "electronic permittivity and Born charges", "method": {"name": "HSE06 perturbation theory, with the ions held, on the structure from r²SCAN+rVV10", "program": "dft", "known_error": "In our tests of HSE06 on 19 crystals without moments, the electronic permittivity was typically 2% from the measured one, and at worst 35% too low."}, "notes": ["The indices and the reflectance, at normal incidence, hold well below the gap and above the vibrations, and the polarisability is by Clausius and Mossotti's relation. A single permittivity is a mean over directions, and the single index and the reflectance follow from the mean electronic permittivity. The principal indices are listed lowest first, and the birefringence is their spread.", "Tensors have x along a and y in the plane of a and b, and a Born tensor is that of the atom at its site's listed position, with a row for each direction of the field. An element's sites are numbered in the structure's order.", "The structure's stability wasn't tested in HSE06.", "The remaining notes are on the crystal's structure and ground state.", "A real form can lie above another if it is made at high pressure or temperature. DFT can also misrank two forms, as r²SCAN puts rutile above anatase, and hcp Co above bcc.", "The gap of a halide in r²SCAN+rVV10 is typically 25 to 35% too narrow, by our tests."], "values": {"electronic_permittivity": 2.42, "refractive_index": 1.55, "principal_refractive_indices": [1.551, 1.551, 1.561], "birefringence": 0.009, "reflectance_below_the_gap": 0.047, "electronic_polarisability_Å3_per_formula_unit": 24.8, "electronic_permittivity_tensor": [[2.41, 0, 0], [0, 2.41, 0], [0, 0, 2.44]], "born_charges_e": [{"site": "Sr", "mean": 2.34, "tensor": [[2.26, -0.14, 0], [-0.14, 2.26, 0], [0, 0, 2.5]]}, {"site": "Al", "mean": 2.35, "tensor": [[2.12, 0, 0], [0, 2.47, -0.48], [0, -0.31, 2.47]]}, {"site": "Cl1", "mean": -0.87, "tensor": [[-0.72, -0.07, -0.34], [-0.04, -0.79, 0.22], [-0.35, 0.18, -1.11]]}, {"site": "Cl2", "mean": -0.89, "tensor": [[-1.15, -0.25, 0.3], [-0.25, -0.76, -0.09], [0.29, -0.09, -0.75]]}]}, "structure": {"origin_choice": 2, "cell": {"a": 11.23, "c": 20.576}, "sites": [["Sr", "8b", 0, 0.25, 0.125], ["Al", "16e", 0.0346, 0, 0.25], ["Cl", "32g", 0.0708, 0.0064, 0.8365], ["Cl", "32g", 0.0931, 0.1085, 0.0124]], "relaxed_in": "r²SCAN+rVV10", "starting_structure": "a calculated one from the Materials Project"}, "ground_state": {"method": "r²SCAN+rVV10", "program": "dft", "energy_above_hull_meV_per_atom": 11, "magnetic_order": "none"}, "notes_on_the_results": {"notes": ["The remaining notes are on the crystal's structure and ground state.", "The crystal lies 11 meV per atom above another structure of this formula, one from the Materials Project in space group P2/c."]}, "run_times": {"this_property": ["HSE06 single point (44 atoms, 4 k-points): 32 s on 16 vCPUs (Intel Xeon).", "HSE06 DFPT permittivity and Born charges with their ground state (44 atoms, 4 k-points, further k-points of its own for the field's response): 82 s on 32 vCPUs (AMD EPYC).", "Together these used 52 vCPU-minutes."]}}